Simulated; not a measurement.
{"formula": "YN", "space_group": "Fm-3m", "property": "spin–orbit splittings at the band edges", "method": {"name": "r²SCAN with spin–orbit coupling", "program": "dft", "known_error": "In our tests on 11 semiconductors with no atom heavier than tellurium, r²SCAN's split-off energies were typically 5% under the measured ones (in Carrier and Wei, arXiv:cond-mat/0403409), while its gaps are usually too narrow, and its spin splittings have had only one test against measurement (Sakano et al., arXiv:1205.3005)."}, "notes": ["The bands, and so the gap, were made self-consistent with spin–orbit coupling, with no atom moved.", "The crystal has an inversion, which with time reversal keeps every level twofold, so no band's spins are split."], "values": {"r²SCAN_gap_without_the_coupling_eV": 0.58, "r²SCAN_gap_with_the_coupling_eV": 0.56, "valence_top_at": "Γ", "conduction_bottom_at": "X", "valence_split_off_energy_eV": 0.055, "valence_spin_splitting_meV": 0, "valence_spin_splitting_coefficient_α_eV_Å": 0, "conduction_spin_splitting_meV": 0, "conduction_spin_splitting_coefficient_α_eV_Å": 0}, "measured": ["Measured: band gap 1.5 eV."], "structure": {"cell": {"a": 4.896}, "sites": [["Y", "4a", 0, 0, 0], ["N", "4b", 0.5, 0.5, 0.5]], "relaxed_in": "r²SCAN", "starting_structure": "a measured one from the Crystallography Open Database"}, "ground_state": {"method": "r²SCAN", "program": "dft", "energy_above_hull_meV_per_atom": 0, "magnetic_order": "none"}, "notes_on_the_results": {"notes": ["Without the coupling, the valence edge at Γ is a threefold level. With it, the edge there is fourfold, counting spins, and a twofold level lies 55 meV lower, which is the split-off energy.", "Without the coupling, the conduction edge isn't a threefold level that lies clear of the other bands, so it gets no split-off energy.", "The remaining notes are on the crystal's structure and ground state.", "At its size, the gap in r²SCAN is typically 20 to 40% too narrow, by our tests, and can be under half the real one."]}, "run_times": {"this_property": ["r²SCAN+SOC single point with band energies (2 atoms, 8×8×8 k-mesh, with a search for the band edges): 5 s on 4 vCPUs (Intel Xeon)."]}}